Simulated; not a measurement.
{"step": "(CH3)3CN* → CH3C(CH3)N* + CH3*", "face": "ε-TaN(10-11)", "about": "Part of a network of reactions for the thermal atomic layer deposition of TaN on itself. The slab was cut from the crystal at rev-vdW-DF2's lattice (a = 5.210, c = 2.913 Å), and is 9.2 Å thick, with its lowest 58% of atoms held and N outermost. In rev-vdW-DF2 it had the lowest surface energy of 12 endings with the film's own formula, of 4 low-index faces that aren't polar, each in its smallest cell. In rev-vdW-DF2's tests of this slab with Cl, CO and an adatom, a finer k-mesh than the energies' moved an energy of adsorption by up to 0.02 eV (0.7%), a wider cell (where the site was the same) by 0.006 eV (0.3%), and more held layers by 0.03 eV (1.1%), where the percentages are of those energies' mean size. Vibrations are taken on a rigid slab, so by the reduced mass the stretch of a bond to one of its N, other than H's, can be a quarter or more too low. The film is taken to be this form of the crystal, though it may grow in another, or be amorphous.", "method": "Plane-wave PAW DFT in our DFT code. rev-vdW-DF2 made the structures and vibrations, from starts that learned potentials proposed, and r²SCAN+rVV10, optB88-vdW and RPBE are single points on those structures. optB88-vdW is close kin to rev-vdW-DF2, so their agreement shows little, and RPBE has no dispersion, so it binds large fragments too weakly. A star marks what is adsorbed. Each fragment is alone in its cell on a clean face, where a film that grows is crowded and rough. Energies are electronic, with no zero-point energy unless they say so. The slab is Ta48N48, with its lowest 56 atoms held, in a cell of 1.12 nm² by 27.5 Å, with a dipole correction. Its k-mesh is 2×2 shifted for structures and 3×3 shifted for energies, which are extrapolated from a Gaussian smearing of 0.2 eV. Each energy had a search for lower electronic states. rev-vdW-DF2's also tested for a magnet, and the other methods have spin only where it found one. Wavenumbers are with the slab held still, so by the reduced mass the stretch of a bond to one of its atoms is too low, by up to about half where that atom is much the lighter. Reactants and products are each at their lowest found, and apart, from runs that aren't among those timed here. Atoms count as bonded within 1.22 times the sum of their covalent radii plus 0.1 Å, and hollows of different stacking aren't told apart.", "search": "The learned potential PET-MAD began 18 scans and 40 guesses with the bonds half made, and refined the lowest, which it also tried at 24 other places. Another learned potential climbed from 32 copies of the lowest tops. DFT tried 2 of the lowest paths, and a lower one may exist. Moves between sites and conformers are taken to be faster than the step. One calculator jumped between all these structures, which is the likely cause of any warning on its trajectory's energy.", "known_errors": ["Against 15 barriers of small molecules on Ru, Rh, Ir and NiAl, derived from measurements (three are those of functionals that match molecular beams, one of them RPBE), the mean absolute error was 0.41 eV (46% of the mean size) in rev-vdW-DF2, 0.50 (55%) in r²SCAN+rVV10, 0.35 (39%) in optB88-vdW and 0.16 (18%) in RPBE. On average rev-vdW-DF2 put the 7 from the gas 0.56 eV (77%) too low, the 5 splittings on the surface 0.29 eV (31%) too low and the 3 recombinations 0.28 eV (22%) too high. In rev-vdW-DF2, 29 differences between them of over 0.2 eV (0.87 on average) were 58% off, and 86% had the right sign. So rev-vdW-DF2 missed our pass mark (0.2 eV and 25%, with differences under 50% off and 85% right in sign). RPBE met it. Trends between faces are barely tested. No measured case had a halogen, a precursor or a large ligand, or was on Mo or a silicide.", "A random 162 steps were searched again on PET-MAD alone, about three times as hard and from another seed. In rev-vdW-DF2 its top was over 0.1 eV lower (about 14% of a typical barrier) in 24, and that much higher in 11. Only 10 of the lower ones were converged saddles that lead to the products, and those were at most 0.5 eV lower.", "As a test of the program alone, VASP made r²SCAN+rVV10 single points on the same structures for 1099 steps of smaller fragments without spin. Its barriers differed from our DFT code's by a mean 0.004 eV (0.6% of their mean size), and by at most 0.03."], "outcome": "The top is a saddle that was converged on DFT's forces, with a negative curvature along its mode. DFT relaxations from its two sides gave the structures before and after it. Those could stop at 0.05 eV/Å, so either may be a shelf and no true minimum.", "top_above_the_reactants_eV": {"rev-vdW-DF2": 1.09, "r²SCAN+rVV10": 1.15, "optB88-vdW": 1.1, "RPBE": 1.16, "range": "0.07 eV, 6% of their mean size (0.06 eV without RPBE)"}, "reaction_energy_eV": {"rev-vdW-DF2": -0.13, "r²SCAN+rVV10": -0.18, "optB88-vdW": -0.17, "RPBE": -0.31, "range": "0.18 eV, 91% of their mean size (0.05 eV without RPBE)", "signs": "agree"}, "rates": {"about": "By transition-state theory, at kT/h over the highest in free energy of the top and the two sides, with no tunnelling, diffusion or count of equivalent paths. Where two fragments meet, a constant is per site, and is to be multiplied by both coverages. The adsorbate's atoms vibrate harmonically on a rigid slab, with imaginary modes and those under 50 cm⁻¹ raised to that, which understates the entropy of what is loosely bound.", "°C": [200, 300, 400], "forward": {"rev-vdW-DF2_zero_point_change_to_the_top_eV": -0.08, "rev-vdW-DF2_prefactor_over_the_top_at_300_°C_per_s": "4.1e+12", "log10_rate_constant_per_s": {"rev-vdW-DF2": [1.7, 3.7, 5.1], "r²SCAN+rVV10": [1.1, 3.2, 4.7], "optB88-vdW": [1.6, 3.6, 5.0], "RPBE": [1.0, 3.1, 4.6], "range": [0.7, 0.6, 0.5], "range_without_RPBE": [0.6, 0.5, 0.4]}}, "backward": {"rev-vdW-DF2_zero_point_change_to_the_top_eV": 0.06, "rev-vdW-DF2_prefactor_over_the_top_at_300_°C_per_s": "9.8e+11", "log10_rate_constant_per_s": {"rev-vdW-DF2": [-1.6, 0.7, 2.4], "r²SCAN+rVV10": [-2.7, -0.2, 1.6], "optB88-vdW": [-2.2, 0.2, 2.0], "RPBE": [-4.2, -1.4, 0.6], "range": [2.6, 2.1, 1.8], "range_without_RPBE": [1.1, 0.9, 0.8]}}}, "in_rev-vdW-DF2": {"apart": {"(CH3)3CN*": "N to 3 Ta", "CH3*": "C to 1 Ta", "CH3C(CH3)N*": "C to 1 Ta; N to 3 Ta"}, "along_the_path": {"before": {"eV_against_the_top_on_the_structures_mesh": -1.1, "parting_C1–C5_Å": 1.54, "bonded": "N to 3 Ta"}, "top": {"eV_against_the_top_on_the_structures_mesh": 0.0, "parting_C1–C5_Å": 2.19, "bonded": "C to 1 Ta (×2); N to 3 Ta"}, "after": {"eV_against_the_top_on_the_structures_mesh": -0.43, "parting_C1–C5_Å": 2.97, "bonded": "C to 1 Ta; N to 3 Ta"}}, "at_the_top": {"bonds_to_the_slab_Å": {"C1–Ta(s)": [2.39], "C5–Ta(s)": [2.69], "N14–Ta(s)": [2.11, 2.24, 2.47]}, "own_bonds_Å": {"C5–C6": 1.51, "C5–C10": 1.51, "C5–N14": 1.36}, "bader_charge_e": -1.05, "bader_charges_e": {"C1": -0.35, "C5": 0.48, "C6": 0.02, "C10": 0.02, "N14": -1.39}, "work_function_eV": {"clean": 4.28, "with_it": 3.65}, "d_band_centre_of_the_bonded_atoms_when_clean_eV": 0.94, "largest_move_of_a_slab_atom_Å": 0.2, "wavenumbers_cm-1": "357i 74 106 121 178 194 237 265 274 312 334 372 447 527 572 650 717 819 901 967 1034 1055 1146 1199 1312 1341 1355 1374 1401 1411 1425 1435 1446 2824 2919 2934 2992 3004 3007 3032 3036 3073", "structure_Å": "C1 0.00 0.00 1.83; H2 0.52 -0.02 2.80; H3 0.23 1.01 1.42; H4 -1.08 -0.11 1.96; C5 0.66 -2.08 1.74; C6 -0.46 -2.57 2.63; H7 -0.47 -2.06 3.60; H8 -1.44 -2.45 2.15; H9 -0.29 -3.64 2.81; C10 2.03 -2.06 2.40; H11 2.74 -1.45 1.83; H12 1.98 -1.69 3.43; H13 2.40 -3.10 2.40; N14 0.59 -2.42 0.43; Ta(s) 0.60 -0.50 -0.43; Ta(s) 1.94 -3.11 -1.22; Ta(s) -1.44 -3.08 -0.82"}}, "run_times": ["a search for a fragment's poses with the learned potential PET-MAD (110 atoms): 1,052 s on 16 vCPUs (Intel Xeon).", "a search for a step's saddles with the learned potential PET-MAD (110 atoms): 766 s on 16 vCPUs (AMD EPYC).", "rev-vdW-DF2 search for a saddle and its ends in our DFT code, with the learned potential PET-MAD choosing the steps (110 atoms): 2,332 s on 16 vCPUs (AMD EPYC).", "rev-vdW-DF2 relaxation of a slab in our DFT code (96 atoms): 72 s on 16 vCPUs (AMD EPYC).", "rev-vdW-DF2 single point on a slab in our DFT code, with a search for lower electronic states, 3 runs (96 to 110 atoms): 88 to 674 s each on 16 vCPUs (AMD EPYC, Intel Xeon).", "r²SCAN+rVV10 single point on a slab in our DFT code, with a search for lower electronic states, 2 runs (96 to 110 atoms): 245 to 280 s each on 16 vCPUs (AMD EPYC).", "optB88-vdW single point on a slab in our DFT code, with a search for lower electronic states, 2 runs (96 to 110 atoms): 127 to 272 s each on 16 vCPUs (Intel Xeon).", "RPBE single point on a slab in our DFT code, with a search for lower electronic states, 2 runs (96 to 110 atoms): 103 to 155 s each on 16 vCPUs (Intel Xeon).", "searches for saddles and their ends with a learned potential, and not DFT (110 atoms): 40 s on one shared H100.", "rev-vdW-DF2 force constants of an adsorbate by finite differences in our DFT code, 3 runs (110 atoms): 913 to 3,070 s each on 16 vCPUs (AMD EPYC, Intel Xeon)."]}